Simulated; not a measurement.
{"material": "Fm-3m TaC(100) on Pm-3m LuPd(100)", "family": "joints between two conductors", "design": {"substrate": "LuPd", "film": "TaC", "fit": 1}, "method": "One abrupt interface between two stoichiometric slabs in vacuum, at 0 K, with the film strained to the substrate. Indices are on the axes of each space group's standard setting. Each crystal was relaxed beforehand in r²SCAN+rVV10 in VASP. The learned potential PET-MAD ranked its faces and endings, and with D3 chose the arrangement, and but for magnetic metals and some other magnets set the film's thinning and inner displacements and each slab's far face, which DFT holds as they are. r²SCAN+rVV10 in our DFT code (PAW, 480 eV, dipole correction) relaxed up to 6 Å on each side of the interface, and the same atoms of each slab alone, for up to three pairs of endings. The values are those of the pair with the highest work of separation less the cost of its two cuts, which is the potential's less what the bare slabs gain in DFT.", "check_against_measurements": {"summary": "The works were compared with published values for 30 pairs. The 6 pairs of solid elements, whose values rest on estimated surface energies, were 0.27 J/m² off (root mean square), but the 24 of a metal on a carbide, nitride or boride, mostly measured as liquid drops and then raised by 28% (the median by which the solid metals' calculated surface energies exceed their liquids' measured surface tensions), were 1.3 J/m² too high on average, and their differences hardly beat predicting none (1.15 against 1.26 J/m²). The work functions of 41 faces, nearly all of elements, were 0.31 eV off, and 0.11 eV too low on average. Works between other compounds, and the distance, are unchecked. About a fifth of the library was added after this comparison: most of its magnets, ordered alloys and semimetals, every crystal of over 24 atoms, and those with Pr, Nd or a noble gas.", "properties": {"work of separation": {"bar": "missed, with an error in a change of 1.18 J/m², against a bar of 0.45 and 1.44 for predicting no change", "least_change_taken_as_resolved": "1.45 J/m²"}, "contact potential": {"bar": "missed, with an error in a change of 0.41 eV, against a bar of 0.30 and 0.82 for predicting no change", "least_change_taken_as_resolved": "0.45 eV"}}}, "warnings": ["The 4f electrons of Lu are held in the core, as for a trivalent atom, by pslibrary's PAW files with an added f projector that was set by agreement with VASP.", "Nothing tests how far the two crystals would react in time, or whether this interface could be grown. Other faces, endings or oxygen contents can give very different values."], "caution": "Some of these results are doubtful; see the notes after them.", "substrate": {"formula": "LuPd", "space_group": "Pm-3m", "lattice_lengths_A": [3.395, 3.395, 3.395], "face": "(100)", "cells_in_the_ending": 1, "outer_planes_before_relaxing": "Lu, Pd at 1.7 Å", "on_the_relaxed_bare_face": "each element's outermost atom lies at a depth of 0.0 Å for Lu and 1.5 Å for Pd", "bare_work_function_eV": 3.69}, "film": {"formula": "TaC", "space_group": "Fm-3m", "lattice_lengths_A": [4.455, 4.455, 4.455], "face": "(100)", "cells_in_the_ending": 1, "outer_planes_before_relaxing": "TaC, TaC at 2.2 Å", "on_the_relaxed_bare_face": "each element's outermost atom lies at a depth of 0.0 Å for C and 0.2 Å for Ta", "note": "The lattice lengths are the unstrained crystal's, and the bare levels the strained film's.", "bare_work_function_eV": 3.65}, "fit": "5 cells of TaC(100) on 4 of LuPd(100), with [031] along [010], in 46.1 Å² and 92 atoms; the film is strained by −3.6% and −3.6% in the plane and +1.0% along its normal", "values": {"work_of_separation_J_per_m2": 2.78, "shortest_distance_across_A": 2.44, "contact_potential_eV": -0.04}, "standard_errors": {}, "definitions": {"work_of_separation_J_per_m2": "The energy to part the interface into two relaxed slabs, with the film still strained.", "shortest_distance_across_A": "The shortest distance between an atom of the substrate and one of the film.", "contact_potential_eV": "The film's work function less the substrate's, on the bare faces that join."}, "search": ["the learned potential PET-MAD, with D3's dispersion, relaxed 32 placings of 2 pairs of endings, and has a work of separation of 3.04 J/m² for this one", "LuPd ends, before relaxing and in one cell of its face, in Lu, Pd at 1.7 Å", "TaC ends, before relaxing and in one cell of its face, in TaC, TaC at 2.2 Å"], "other_endings": ["in the same DFT with LuPd ending in Pd, Lu at 1.7 Å, which ranks 0.50 J/m² behind: contact potential −0.90 eV and work of separation 2.26 J/m², with a bare work function of 4.55 eV for LuPd and C–Pd nearest across (its joined cell's furthest atom, of Lu, moved 0.81 Å)"], "bonding": "shortest distance across 2.44 Å (C–Lu, the film's atom first); contacts within 1.17 times their covalent radii and 0.7 Å of both atoms' shortest: C–Lu 17.3 per nm² at 2.44–2.74 Å, Ta–Lu 8.7 per nm² at 3.02–3.04 Å", "structure": {"cell_A": [[6.791, 0.0, 0.0], [0.0, 6.791, 0.0], [0.0, 0.0, 40.32]], "symbols": "Pd Lu Pd Lu Pd Lu Pd Lu Pd Lu Pd Lu Pd Lu Pd Lu Pd Lu Pd Lu Pd Lu Pd Lu Pd Lu Pd Lu Pd Lu Pd Lu Ta C Ta C Ta C Ta C Ta C Ta C Ta C Ta C Ta C Ta C Ta C Ta C Ta C Ta C Ta C Ta C Ta C Ta C Ta C Ta C Ta C Ta C Ta C Ta C Ta C Ta C Ta C Ta C Ta C Ta C", "substrate_atoms": 32, "positions_from_the_learned_potential_A": [[1.7, 1.69, 7.4], [6.79, 6.78, 8.83], [1.7, 1.7, 10.59], [0.0, 0.0, 12.27], [1.7, 1.7, 13.97], [0.03, 0.01, 15.63], [1.67, 1.8, 17.62], [0.32, 6.45, 19.12], [1.7, 5.09, 7.4], [6.79, 3.39, 8.83], [1.7, 5.09, 10.59], [0.0, 3.4, 12.27], [1.7, 5.09, 13.97], [0.0, 3.37, 15.65], [1.62, 5.08, 17.14], [6.32, 3.17, 19.13], [5.09, 1.69, 7.4], [3.4, 6.78, 8.83], [5.09, 1.7, 10.59], [3.4, 0.0, 12.27], [5.09, 1.7, 13.97], [3.37, 0.02, 15.69], [5.18, 1.66, 17.14], [3.83, 0.45, 19.14], [5.09, 5.09, 7.4], [3.4, 3.39, 8.83], [5.09, 5.09, 10.59], [3.4, 3.4, 12.27], [5.09, 5.09, 13.97], [3.39, 3.39, 15.71], [5.11, 5.17, 17.26], [3.05, 3.96, 19.14], [2.37, 3.84, 32.66], [4.4, 3.16, 32.92], [3.04, 5.88, 30.5], [2.36, 3.84, 30.58], [2.37, 3.84, 28.31], [0.33, 4.52, 28.31], [3.03, 5.88, 26.06], [2.36, 3.84, 26.04], [2.38, 3.84, 23.75], [3.03, 5.88, 23.83], [3.04, 5.86, 21.68], [2.35, 3.85, 21.45], [3.73, 1.13, 32.66], [5.76, 0.45, 32.92], [4.4, 3.16, 30.5], [3.72, 1.12, 30.58], [3.72, 1.12, 28.31], [1.69, 1.8, 28.31], [4.4, 3.15, 26.07], [3.72, 1.12, 26.04], [3.72, 1.1, 23.74], [4.4, 3.16, 23.83], [4.42, 3.16, 21.68], [3.73, 1.14, 21.45], [6.44, 2.48, 32.66], [1.69, 1.8, 32.92], [0.33, 4.52, 30.5], [6.44, 2.48, 30.58], [6.44, 2.48, 28.31], [4.4, 3.16, 28.31], [0.33, 4.52, 26.07], [6.44, 2.48, 26.04], [6.44, 2.5, 23.74], [0.33, 4.52, 23.83], [0.32, 4.54, 21.68], [6.43, 2.47, 21.44], [1.01, 6.56, 32.66], [3.05, 5.88, 32.92], [1.68, 1.8, 30.5], [1.0, 6.56, 30.58], [1.01, 6.55, 28.31], [5.76, 0.44, 28.31], [1.68, 1.8, 26.07], [1.0, 6.56, 26.04], [0.98, 6.56, 23.75], [1.68, 1.8, 23.77], [1.69, 1.8, 21.59], [1.02, 6.55, 21.44], [5.08, 5.2, 32.66], [0.33, 4.52, 32.92], [5.76, 0.44, 30.5], [5.08, 5.2, 30.58], [5.08, 5.2, 28.31], [3.04, 5.87, 28.31], [5.76, 0.45, 26.07], [5.08, 5.2, 26.09], [5.08, 5.2, 23.93], [5.76, 0.45, 23.83], [5.74, 0.44, 21.68], [5.08, 5.2, 20.39]], "relaxed_positions_A": [[1.7, 1.69, 7.4], [6.79, 6.78, 8.83], [1.7, 1.7, 10.59], [0.0, 0.0, 12.27], [1.7, 1.7, 13.97], [0.02, 0.0, 15.62], [1.67, 1.8, 17.58], [0.36, 6.44, 19.09], [1.7, 5.09, 7.4], [6.79, 3.39, 8.83], [1.7, 5.09, 10.59], [0.0, 3.4, 12.27], [1.7, 5.09, 13.97], [-0.0, 3.38, 15.63], [1.62, 5.07, 17.08], [6.32, 3.14, 19.09], [5.09, 1.69, 7.4], [3.4, 6.78, 8.83], [5.09, 1.7, 10.59], [3.4, 0.0, 12.27], [5.09, 1.7, 13.97], [3.38, 0.01, 15.68], [5.17, 1.66, 17.08], [3.84, 0.48, 19.11], [5.09, 5.09, 7.4], [3.4, 3.39, 8.83], [5.09, 5.09, 10.59], [3.4, 3.4, 12.27], [5.09, 5.09, 13.97], [3.39, 3.39, 15.69], [5.11, 5.17, 17.27], [3.02, 3.97, 19.11], [2.37, 3.84, 32.68], [4.4, 3.16, 32.94], [3.04, 5.88, 30.51], [2.36, 3.84, 30.6], [2.36, 3.84, 28.32], [0.33, 4.52, 28.32], [3.04, 5.87, 26.03], [2.36, 3.84, 26.09], [2.38, 3.85, 23.82], [3.03, 5.88, 23.81], [3.04, 5.87, 21.68], [2.36, 3.85, 21.46], [3.72, 1.13, 32.68], [5.76, 0.45, 32.94], [4.4, 3.16, 30.51], [3.72, 1.13, 30.6], [3.72, 1.12, 28.32], [1.68, 1.8, 28.32], [4.4, 3.16, 26.03], [3.72, 1.13, 26.09], [3.73, 1.11, 23.82], [4.39, 3.15, 23.81], [4.41, 3.16, 21.68], [3.73, 1.13, 21.46], [6.44, 2.49, 32.68], [1.69, 1.81, 32.94], [0.32, 4.52, 30.51], [6.43, 2.48, 30.6], [6.44, 2.48, 28.32], [4.4, 3.16, 28.32], [0.33, 4.52, 26.03], [6.44, 2.48, 26.09], [6.43, 2.5, 23.82], [0.33, 4.51, 23.81], [0.32, 4.53, 21.67], [6.43, 2.47, 21.45], [1.01, 6.56, 32.68], [3.04, 5.88, 32.94], [1.68, 1.8, 30.51], [1.0, 6.56, 30.6], [1.01, 6.56, 28.32], [5.76, 0.44, 28.32], [1.68, 1.8, 26.01], [1.01, 6.56, 26.09], [0.99, 6.55, 23.82], [1.68, 1.8, 23.76], [1.68, 1.8, 21.62], [1.01, 6.55, 21.46], [5.08, 5.2, 32.68], [0.33, 4.52, 32.94], [5.76, 0.45, 30.51], [5.08, 5.2, 30.6], [5.08, 5.2, 28.32], [3.04, 5.88, 28.32], [5.76, 0.45, 26.03], [5.08, 5.2, 26.1], [5.08, 5.2, 23.92], [5.76, 0.45, 23.81], [5.75, 0.44, 21.68], [5.08, 5.2, 20.4]], "largest_force_eV_per_A": 0.046}, "notes_on_the_results": {"known_limit": "Where our DFT code holds a lanthanide's 4f shell in the core, it uses pslibrary's PAW files with an added f projector. That projector was set by agreement with VASP, so a repeat in VASP isn't wholly independent. "}, "run_times": ["structure search with the learned potential PET-MAD and D3 (92 atoms): 90 s on 16 vCPUs (AMD EPYC).", "r²SCAN+rVV10 relaxation of a slab in our DFT code, 4 runs (32 to 92 atoms): 205 to 2,801 s each on 16 vCPUs (Intel Xeon).", "r²SCAN+rVV10 single point of a slab in our DFT code, 4 runs (32 to 92 atoms): 99 to 1,217 s each on 16 vCPUs (AMD EPYC, Intel Xeon).", "r²SCAN+rVV10 relaxation of a slab in our DFT code (60 atoms): 97 s on 16 vCPUs (Intel Xeon).", "r²SCAN+rVV10 single point of a slab in our DFT code (60 atoms): 80 s on 16 vCPUs (Intel Xeon)."]}